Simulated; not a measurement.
{"material": "amorphous SiO₂/largely crystalline HfO₂ with an oxide layer of 75% Ta and 25% Li", "family": "dipole layers between amorphous silica and largely crystalline hafnia", "design": {"dopant": "Li", "codopant": "Ta", "share": 75}, "added_cations_1e14_per_cm2": {"Li": 1.81, "Ta": 5.44}, "method": "Learned potentials made this structure. NEP89 quenched the two films, and PET-MAD relaxed them, and then, with every mass set to 25 u, melted the middle of the stack at 5000 K, held it at 3200 K for 4.5 ps, cooled it to 1400 K in 9 ps and then to 100 K, and relaxed it. r²SCAN at 500 eV (PAW, Γ point, dipole correction) then relaxed it for up to 12 steps, towards 0.12 eV/Å. Atoms tagged 0 stayed where the potentials put them, and those tagged 2 moved as one body. The undoped stacks' and crystalline oxides' values were calculated beforehand in the DFT code, with the same PAW files. A threshold shift is the vacuum step of a blank, which is the same stack with a layer of HfO₂, less this stack's.", "check_against_measurements": "This method missed its check: for six elements, differences between mean shifts were 0.32 V off, where 0.25 was allowed and predicting no change gives 0.44. That supports a large change's direction, and not its size. The other quantities are unchecked. No measured shift was compared for Li.", "limits": "There is no silicon channel, gate metal or fixed charge, and the layer was put at the interface by hand. The potentials have no explicit long-range electrostatics. PET-MAD's energies favour large dipoles more than r²SCAN's do, so it probably exaggerates differences between layers. The slab's free faces can set its gap. The melt's height is fixed by an assumed volume for each oxide, which the added thickness mostly repeats.", "note": "This is one small glass. Its step scatters from glass to glass by 0.6 to 1.2 V, depending on the layer, so only the mean of many is a prediction. A state's shares are as the DFT code divides it among the atoms, and another division would give other shares.", "zero_of_the_shifts": "The blank only adds HfO₂ to HfO₂, which should shift nothing, yet its vacuum step lies 0.26 ± 0.05 V from that of the stack with no layer, for an unknown cause. So the zero of these shifts is unsure by about that much, and those from the blank were mostly more negative than the measured ones.", "threshold_shift_of_all_cells_V": {"mean": -0.517, "standard_error": 0.08, "cells": 126, "mean_from_the_stack_with_no_layer": -0.257}, "r2SCAN": {"vacuum_step_hafnia_less_silica_eV": -0.433, "slab_gap_eV": 3.29, "highest_filled_state_shares": {"O": 0.93, "Si": 0.0, "Hf": 0.05, "Li": 0.02, "Ta": 0.0}, "lowest_empty_state_shares": {"O": 0.53, "Si": 0.46, "Hf": 0.0, "Li": 0.0, "Ta": 0.0}, "threshold_shift_V": -0.844, "largest_force_left_eV_per_angstrom": 0.058, "dopants": {"Li": {"effective_coordination_number": 3.61, "oxygen_bond_angstrom": 1.943, "share_of_its_oxygens_on_Si": 0.0, "share_of_its_oxygens_on_Hf": 0.8}, "Ta": {"effective_coordination_number": 4.89, "oxygen_bond_angstrom": 1.922, "share_of_its_oxygens_on_Si": 0.38, "share_of_its_oxygens_on_Hf": 0.42}}, "Si_O_Si_bridges": 42, "oxygens_on_one_Si": 11, "O_O_bonds": 0}, "structure_from_the_learned_potentials": {"cell_angstrom": [10.5, 10.5, 29.0], "elements": "O O O O O O Si O Si Si Si O O O O O Si Si Si O O O O O O Si Si Si O O O Si O O O O Si O O O O Si O O O O Si Si O O Si Si O O Si O O O O O Si Si Si Si O O O Si O O O Si O O Hf O O Hf Hf Hf O O O Hf O O O O Hf O O O Hf O O Hf O O O O Hf O Hf O O Hf O O O O O O Hf Hf Hf O Hf Hf O O O Hf Hf O Hf O O O Hf O Hf O O O O O O O O Hf Hf O O Hf Li O Li Ta O O O Ta O O O Ta O O O Ta O Ta Ta O O O O O", "tags": "010001100100101110101101100111011110100001101111011100001100000110101010222211121121122122122121222111221222211122111111122211121211212121222211111111111111111111111111", "positions_angstrom": [[2.609, 7.785, 8.136], [8.912, 7.28, 13.534], [5.663, 5.964, 8.353], [4.306, 8.141, 6.188], [8.296, 1.01, 6.025], [6.53, 8.038, 11.608], [10.089, 1.71, 12.128], [8.242, 5.737, 7.348], [5.286, 4.387, 8.287], [9.114, 5.744, 13.205], [10.488, 8.053, 6.302], [6.395, 3.799, 7.278], [3.683, 2.484, 11.773], [2.153, 3.563, 5.568], [5.202, 3.654, 9.753], [1.11, 9.603, 9.511], [2.575, 2.009, 12.916], [8.825, 5.439, 5.862], [1.257, 8.043, 9.01], [3.838, 4.085, 7.625], [5.255, 1.062, 10.272], [0.921, 4.311, 10.105], [0.274, 1.742, 5.858], [6.299, 2.839, 12.056], [4.496, 6.509, 11.75], [6.728, 1.001, 6.355], [0.624, 3.317, 6.102], [3.431, 5.886, 12.799], [7.824, 7.139, 9.548], [10.024, 1.106, 10.59], [6.477, 1.127, 7.983], [5.905, 0.13, 9.127], [9.838, 5.015, 14.476], [7.108, 9.733, 9.709], [4.156, 4.329, 16.266], [6.797, 8.0, 7.372], [1.098, 3.217, 9.051], [1.538, 8.068, 5.784], [9.853, 0.628, 8.052], [2.889, 5.972, 6.113], [6.051, 10.086, 5.931], [0.972, 5.635, 11.117], [1.517, 1.711, 9.146], [4.785, 4.361, 5.208], [4.204, 8.976, 12.558], [10.099, 5.641, 11.901], [5.118, 2.533, 10.985], [0.325, 0.5, 9.355], [9.567, 6.902, 5.564], [8.931, 2.82, 12.237], [5.257, 7.746, 12.5], [7.65, 8.445, 10.551], [9.976, 4.324, 5.532], [4.895, 9.647, 8.253], [7.15, 6.618, 8.165], [6.222, 2.207, 5.371], [5.642, 7.353, 14.077], [1.187, 6.964, 10.214], [7.487, 4.775, 5.099], [0.604, 3.731, 7.657], [3.409, 4.463, 6.091], [5.507, 8.925, 6.934], [6.265, 3.812, 5.657], [7.562, 3.333, 12.981], [2.233, 5.182, 11.989], [0.049, 7.833, 7.954], [7.721, 4.966, 12.891], [2.859, 7.511, 6.553], [8.975, 8.874, 11.345], [9.984, 9.557, 5.953], [9.741, 0.544, 13.137], [9.77, 0.587, 6.446], [8.891, 3.618, 21.887], [1.898, 8.869, 21.894], [7.141, 10.282, 22.372], [3.641, 1.223, 23.901], [2.102, 3.944, 18.195], [3.297, 8.736, 16.959], [2.016, 2.816, 19.843], [5.393, 2.37, 23.475], [2.896, 1.499, 16.813], [7.206, 10.157, 20.175], [3.646, 8.914, 23.852], [0.007, 8.298, 16.601], [7.389, 9.61, 13.729], [1.894, 6.147, 22.084], [7.144, 6.473, 23.896], [1.377, 9.395, 17.739], [7.142, 5.032, 22.371], [1.893, 3.619, 21.89], [0.347, 4.871, 20.214], [5.396, 3.616, 21.888], [3.642, 10.282, 22.376], [7.064, 4.79, 20.26], [8.892, 8.867, 21.89], [7.357, 2.29, 16.472], [0.144, 6.473, 23.899], [5.391, 0.895, 22.087], [7.143, 1.224, 23.897], [8.944, 4.061, 17.458], [1.949, 5.933, 19.172], [8.822, 6.207, 19.066], [8.892, 2.37, 23.472], [3.644, 3.665, 23.846], [6.809, 8.483, 16.44], [1.895, 7.618, 23.476], [1.893, 0.897, 22.086], [0.142, 1.225, 23.899], [3.645, 6.471, 23.897], [3.366, 5.026, 20.24], [6.48, 7.566, 19.153], [6.096, 3.043, 17.761], [0.143, 10.284, 22.375], [3.643, 5.032, 22.37], [7.537, 6.976, 17.542], [9.088, 8.676, 18.138], [8.875, 0.898, 19.422], [5.772, 3.281, 19.704], [1.872, 0.929, 19.238], [7.568, 2.355, 19.876], [6.327, 0.736, 15.838], [5.394, 7.619, 23.472], [1.893, 2.37, 23.474], [0.142, 8.915, 23.85], [5.507, 9.159, 19.678], [8.652, 1.175, 17.511], [4.67, 9.802, 17.974], [8.893, 0.894, 22.084], [1.843, 9.382, 19.737], [5.391, 8.867, 21.887], [9.287, 7.95, 19.96], [3.697, 9.937, 20.362], [5.394, 6.144, 22.082], [10.2, 2.41, 19.652], [7.14, 8.916, 23.847], [3.998, 2.376, 19.786], [7.143, 3.666, 23.848], [4.193, 9.43, 15.16], [0.14, 3.666, 23.845], [0.143, 5.034, 22.372], [8.894, 7.619, 23.475], [8.894, 6.146, 22.084], [10.338, 10.004, 20.238], [8.963, 4.121, 19.653], [1.256, 0.798, 17.488], [0.818, 8.86, 12.987], [3.78, 0.99, 18.471], [10.161, 5.007, 16.351], [4.048, 6.981, 16.458], [2.778, 7.072, 13.672], [2.598, 0.436, 13.28], [2.672, 3.173, 16.186], [2.996, 7.733, 18.865], [6.601, 5.633, 16.347], [0.669, 7.522, 19.877], [5.01, 5.844, 15.4], [9.681, 9.316, 15.215], [9.173, 6.74, 16.309], [7.49, 2.936, 14.549], [2.574, 9.04, 13.704], [1.808, 8.669, 15.481], [9.371, 9.154, 13.305], [6.148, 9.54, 15.112], [1.081, 2.338, 12.298], [0.807, 3.532, 16.01], [0.949, 6.207, 17.195], [4.326, 4.981, 13.79], [2.782, 2.814, 14.306]]}, "structure_after_r2SCAN": {"cell_angstrom": [10.5, 10.5, 29.0], "elements": "O O O O O O Si O Si Si Si O O O O O Si Si Si O O O O O O Si Si Si O O O Si O O O O Si O O O O Si O O O O Si Si O O Si Si O O Si O O O O O Si Si Si Si O O O Si O O O Si O O Hf O O Hf Hf Hf O O O Hf O O O O Hf O O O Hf O O Hf O O O O Hf O Hf O O Hf O O O O O O Hf Hf Hf O Hf Hf O O O Hf Hf O Hf O O O Hf O Hf O O O O O O O O Hf Hf O O Hf Li O Li Ta O O O Ta O O O Ta O O O Ta O Ta Ta O O O O O", "tags": "010001100100101110101101100111011110100001101111011100001100000110101010222211121121122122122121222111221222211122111111122211121211212121222211111111111111111111111111", "positions_angstrom": [[2.609, 7.785, 8.136], [8.891, 7.314, 13.416], [5.663, 5.964, 8.353], [4.306, 8.141, 6.188], [8.296, 1.01, 6.025], [6.525, 8.073, 11.49], [10.091, 1.756, 12.073], [8.242, 5.737, 7.348], [5.286, 4.387, 8.287], [9.087, 5.777, 13.093], [10.488, 8.053, 6.302], [6.395, 3.799, 7.278], [3.661, 2.503, 11.668], [2.153, 3.563, 5.568], [5.218, 3.644, 9.731], [1.128, 9.607, 9.493], [2.565, 2.05, 12.82], [8.825, 5.439, 5.862], [1.259, 8.047, 9.007], [3.838, 4.085, 7.625], [5.27, 1.043, 10.266], [0.908, 4.317, 10.062], [0.274, 1.742, 5.858], [6.291, 2.831, 12.016], [4.48, 6.527, 11.589], [6.728, 1.001, 6.355], [0.624, 3.317, 6.102], [3.455, 5.894, 12.674], [7.86, 7.132, 9.52], [10.04, 1.148, 10.54], [6.477, 1.127, 7.983], [5.915, 0.123, 9.118], [9.827, 5.01, 14.326], [7.154, 9.744, 9.627], [4.165, 4.408, 16.115], [6.797, 8.0, 7.372], [1.108, 3.201, 9.04], [1.538, 8.068, 5.784], [9.853, 0.628, 8.052], [2.889, 5.972, 6.113], [6.051, 10.086, 5.931], [0.97, 5.629, 11.074], [1.547, 1.696, 9.098], [4.785, 4.361, 5.208], [4.161, 8.996, 12.346], [10.072, 5.661, 11.796], [5.118, 2.523, 10.948], [0.345, 0.502, 9.336], [9.567, 6.902, 5.564], [8.928, 2.861, 12.134], [5.23, 7.776, 12.338], [7.686, 8.464, 10.479], [9.976, 4.324, 5.532], [4.895, 9.647, 8.253], [7.15, 6.618, 8.165], [6.222, 2.207, 5.371], [5.634, 7.418, 13.911], [1.223, 6.97, 10.202], [7.487, 4.775, 5.099], [0.604, 3.731, 7.657], [3.409, 4.463, 6.091], [5.507, 8.925, 6.934], [6.265, 3.812, 5.657], [7.567, 3.373, 12.881], [2.229, 5.161, 11.936], [0.049, 7.833, 7.954], [7.692, 5.005, 12.765], [2.859, 7.511, 6.553], [9.022, 8.904, 11.232], [9.984, 9.557, 5.953], [9.767, 0.589, 13.085], [9.77, 0.587, 6.446], [8.95, 3.656, 21.689], [1.958, 8.906, 21.696], [7.201, 10.32, 22.174], [3.701, 1.26, 23.703], [2.148, 3.97, 18.021], [3.348, 8.797, 16.773], [2.024, 2.843, 19.668], [5.452, 2.407, 23.277], [2.952, 1.527, 16.656], [7.272, 10.15, 19.976], [3.706, 8.952, 23.654], [0.056, 8.288, 16.469], [7.411, 9.674, 13.545], [1.954, 6.185, 21.886], [7.204, 6.511, 23.698], [1.414, 9.432, 17.558], [7.202, 5.07, 22.173], [1.953, 3.657, 21.692], [0.412, 4.891, 20.01], [5.456, 3.654, 21.69], [3.702, 10.319, 22.178], [7.108, 4.825, 20.062], [8.952, 8.904, 21.692], [7.402, 2.32, 16.34], [0.204, 6.511, 23.701], [5.451, 0.933, 21.889], [7.203, 1.262, 23.699], [8.961, 4.061, 17.285], [2.009, 5.977, 18.985], [8.869, 6.237, 18.888], [8.952, 2.408, 23.274], [3.704, 3.702, 23.648], [6.881, 8.517, 16.245], [1.955, 7.656, 23.278], [1.953, 0.934, 21.888], [0.202, 1.262, 23.701], [3.705, 6.509, 23.699], [3.444, 5.101, 20.037], [6.462, 7.572, 18.929], [6.1, 3.058, 17.584], [0.203, 10.321, 22.177], [3.703, 5.07, 22.172], [7.574, 7.005, 17.362], [9.122, 8.687, 17.961], [8.914, 0.925, 19.252], [5.795, 3.326, 19.524], [1.909, 0.961, 19.052], [7.597, 2.38, 19.688], [6.38, 0.762, 15.675], [5.454, 7.657, 23.274], [1.953, 2.407, 23.276], [0.202, 8.952, 23.652], [5.552, 9.182, 19.484], [8.698, 1.186, 17.345], [4.736, 9.841, 17.776], [8.953, 0.931, 21.886], [1.891, 9.428, 19.548], [5.451, 8.905, 21.69], [9.342, 7.976, 19.784], [3.752, 9.983, 20.159], [5.454, 6.182, 21.884], [10.238, 2.438, 19.468], [7.2, 8.953, 23.649], [4.019, 2.431, 19.635], [7.203, 3.704, 23.65], [4.222, 9.492, 14.965], [0.2, 3.704, 23.648], [0.203, 5.072, 22.174], [8.954, 7.657, 23.277], [8.954, 6.184, 21.886], [10.389, 10.037, 20.046], [9.005, 4.149, 19.47], [1.29, 0.826, 17.294], [0.822, 8.875, 12.829], [3.821, 1.023, 18.336], [10.188, 5.012, 16.188], [4.119, 7.054, 16.287], [2.812, 7.086, 13.544], [2.575, 0.476, 13.16], [2.71, 3.208, 16.071], [3.037, 7.786, 18.666], [6.648, 5.668, 16.156], [0.719, 7.549, 19.702], [5.048, 5.883, 15.233], [9.713, 9.307, 15.09], [9.22, 6.748, 16.146], [7.522, 2.992, 14.444], [2.572, 9.068, 13.541], [1.839, 8.695, 15.31], [9.381, 9.189, 13.206], [6.183, 9.577, 14.941], [1.073, 2.403, 12.227], [0.84, 3.549, 15.848], [0.999, 6.226, 17.013], [4.396, 4.994, 13.621], [2.823, 2.868, 14.183]]}, "run_times": ["melt and quench of 2 cells with the learned potential PET-MAD, 64 runs (168 atoms): 2,199 to 11,601 s each on 4 vCPUs (AMD EPYC, Intel Xeon).", "r²SCAN relaxation, 127 runs (168 atoms): 124 to 690 s each on 16 vCPUs (AMD EPYC, Intel Xeon).", "HSE06 single point, 4 runs (168 atoms): 436 to 1,161 s each on 16 vCPUs (AMD EPYC, Intel Xeon)."]}